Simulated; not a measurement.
{"formula": "InAs", "space_group": "F-43m", "property": "a dopant's or impurity's charge states, levels and formation energy", "of": {"defect": "Er on In's site"}, "series": ["Guests on In's site in InAs (F-43m)", "Er on In's site in different crystals"], "results": {"r²SCAN+rVV10": {"method": {"name": "r²SCAN+rVV10 supercell at one k-point, searched from several starting structures in PBEsol, corrected for its size, and set against HSE06's band edges, with the energies of the states that are stable or nearly so from a larger supercell of 128 atoms at four k-points, with the 4f electrons of Er held in the core, as many as Er³⁺ has", "program": "VASP 6.6.1 for the supercells and the alignment of the band edges, and our DFT code for the host's permittivities, gap in HSE06 and competing phases, with our own scripts for the search, the relaxations and the size correction", "known_error": "As it's run here, against 16 measured levels of s and p elements on a site (12 in Si or Ge), this method was 0.09 eV off on average, or 7% of the gap (34% at worst), where guessing mid-gap is 31% off. That passed our mark. It gave no value for 2 more. For impurities of all sorts it missed our pass mark in Ge, since it lacked over a fifth of the levels and it often mistook the change from one guest to another: 29 levels were 24% of the gap off on average, and mostly too high. The tests of the method as it's run here weren't blind: the calculation, and our rules for which values count, were refined after results on those cases had been seen, though nothing was fitted to them. Any level at which the 4f shell of Er gains or loses an electron is missing, and so is any charge that needs one. Formation energies were checked only for 8 interstitial 3d metals in Si, and were 0.43 eV (16%) from measured ones on average, and mostly too low.", "formation_energies": "They are VASP's, all raised by 0.04 eV, which is our DFT code's difference from it on single points at a charge of 0, each with its own elements. That is because VASP's PAW files here are lighter."}, "values": {"host_band_gap_in_HSE06_eV": 0.43, "stable_charges": [0], "transition_levels": [], "formation_energy_with_fermi_level_at_valence_band_top_eV": {"0": 1.62}, "formation_energy_with_fermi_level_in_mid_gap_eV": 1.62, "growth_for_these_energies": {"favours_the_defect": "most", "chemical_potentials_from_elements_at_0_K_eV": {"Er": -3.56, "In": -0.72}, "in_equilibrium_with": ["solid ErAs from the Materials Project"]}}, "bader_charges": {"method": "Bader's partition of r²SCAN+rVV10's density in our DFT code, on VASP's structures and spins, in units of e. They are usually much smaller than formal charges.", "by_the_cell's_charge": {"0": {"guest": 1.72, "atom_that_it_replaces": 0.84, "nearest_neighbours": [{"element": "As", "count": 4, "mean_charge": -1.07, "in_the_perfect_crystal": -0.84}]}}}, "second_code": {"method": "Our DFT code repeated the stable states in r²SCAN+rVV10 as single points on VASP's structures and spins, with its own PAW files and its own energies of the elements. It then searched each for a lower electronic state, with the spin free and the atoms held. The structures, the band edges, any change in a larger supercell and any hydrogen-like estimate are taken from the first calculation, so those aren't checked.", "formation_energy_from_the_elements_in_mid_gap": {"VASP_eV": -1.25, "dft_eV": -1.22, "difference_as_percent": 2.7}, "search_by_charge": {"0": "It found no state more than 0.05 eV lower."}}}, "HSE06": {"method": {"name": "HSE06 supercell at one k-point, with the atoms relaxed from where r²SCAN+rVV10 left them after a search in PBEsol, and corrected for its size, with r²SCAN+rVV10's changes of energy in a larger supercell of 128 atoms at four k-points, with the 4f electrons of Er held in the core, as many as Er³⁺ has", "program": "Our DFT code, after the semilocal runs in VASP 6.6.1, with our own scripts for the search, the relaxations and the size correction", "known_error": "As it's run here, against 18 measured levels of s and p elements on a site (13 in Si or Ge), this method was 0.08 eV off on average, or 9% of the gap (36% at worst), and mostly too high, where guessing mid-gap is 32% off. That passed our mark. For impurities of all sorts it missed our pass mark in Ge, since it lacked over a fifth of the levels and it often mistook the change from one guest to another: 30 levels were 24% of the gap off on average, and mostly too high. The tests of the method as it's run here weren't blind: the calculation, and our rules for which values count, were refined after results on those cases had been seen, though nothing was fitted to them. Any level at which the 4f shell of Er gains or loses an electron is missing, and so is any charge that needs one."}, "values": {"host_band_gap_eV": 0.43, "stable_charges": [0], "transition_levels": []}}, "DD-RSH-CAM": {"method": {"name": "DD-RSH-CAM supercell at one k-point, with the atoms relaxed from where r²SCAN+rVV10 left them after a search in PBEsol, and corrected for its size, with r²SCAN+rVV10's changes of energy in a larger supercell of 128 atoms at four k-points, with the 4f electrons of Er held in the core, as many as Er³⁺ has", "program": "Our DFT code, after the semilocal runs in VASP 6.6.1, with our own scripts for the search, the relaxations and the size correction", "known_error": "As it's run here, against 16 measured levels of s and p elements on a site (13 in Si or Ge), this method was 0.10 eV off on average, or 10% of the gap (42% at worst), and mostly too high, where guessing mid-gap is 31% off. That passed our mark. It gave no value for 2 more. For impurities of all sorts it missed our pass mark in Ge, since it lacked over a fifth of the levels and it often mistook the change from one guest to another: 30 levels were 23% of the gap off on average, and mostly too high. The tests of the method as it's run here weren't blind: the calculation, and our rules for which values count, were refined after results on those cases had been seen, though nothing was fitted to them. Any level at which the 4f shell of Er gains or loses an electron is missing, and so is any charge that needs one."}, "values": {"host_band_gap_eV": 0.53, "stable_charges": [0], "transition_levels": []}}}, "formation_energy_from_the_elements_in_mid_gap": {"about": "The guest comes from its element at 0 K, and any atom that it replaces returns to its own, so no compound limits their chemical potentials. The Fermi level is in the middle of HSE06's gap, and each method has its own lowest charge there. The elements have r²SCAN's structures and magnetic orders in each method, but for weak moments and moves worth under 0.05 eV, and any change that r²SCAN found in a larger supercell is added in each. Unless it's noted otherwise, the r²SCAN and rev-vdW-DF2 values are VASP's, shifted by our DFT code's difference from it on single points in r²SCAN. The HSE06 value comes from the same code and supercells as its levels, with no dispersion forces. The rev-vdW-DF2 value comes from single points in VASP on r²SCAN's structures and spins, at each charge within 0.5 eV of the lowest in r²SCAN. HSE06's and rev-vdW-DF2's formation energies haven't been checked against measurements. The 4f electrons of Er are held in the core, in the metal too, which may move all these values alike by some tenths of an eV.", "r²SCAN+rVV10": {"program": "VASP, shifted towards our DFT code", "charge": 0, "energy_eV": -1.22}, "HSE06": {"program": "our DFT code", "charge": 0, "energy_eV": -1.18, "by_charge_with_fermi_level_at_valence_band_top_eV": {"0": -1.18}}, "rev-vdW-DF2": {"program": "VASP, shifted towards our DFT code", "charge": 0, "energy_eV": -0.98}, "agreement": {"on_the_sign": "they agree", "spread_eV": 0.24, "spread_as_percent_of_the_mean_size": 21}}, "explaining_quantities": {"about": "These are for the first supercell, and the charges that came out stable, except those whose energy is only an estimate. Each functional relaxes from the last one's structure, and stops once it's predicted to gain under 8 meV more (16 in r²SCAN, after its first step), so distances may be a few hundredths of an Å off its own minimum, or still the last one's. One k-point can split bonds that should be equal, by as much as 6% for a soft centre in a narrow gap, and so a splitting of that size doesn't show a real distortion. A guest's move off its site may be false too. Orbitals are Kohn–Sham ones at the supercell's one k-point, which misses the band edges, and count from that functional's own valence-band top with no correction for the cell's charge, so they aren't transition levels. The nearest atoms needn't all be bonded.", "host_band_edges_on_r²SCAN+rVV10's_structure_with_the_mean_potentials_aligned": {"r²SCAN+rVV10": {"valence_band_top_eV": 0.0, "conduction_band_bottom_eV": 0.13}, "HSE06": {"valence_band_top_eV": -0.16, "conduction_band_bottom_eV": 0.26}}, "host_static_permittivity_in_HSE06_principal_values": [14.7, 14.7, 14.7], "r²SCAN+rVV10": {"moments_and_shares": "within VASP's atomic spheres", "nearest_atoms_of_the_replaced_atom_Å": {"As": [2.63, 2.63, 2.64, 2.64]}, "by_charge": {"0": {"nearest_atoms_Å": {"As": [2.72, 2.72, 2.73, 2.73]}, "largest_move_of_a_host_atom_Å": 0.15, "the_cell's_moment_μB": 0, "highest_filled_orbital": {"eV": -0.15, "percent_on_the_guest": 3}, "lowest_empty_orbital": {"eV": 1.54, "percent_on_the_guest": 2}}}}, "HSE06": {"moments_and_shares": "Hirshfeld's and Voronoi's, in our DFT code", "nearest_atoms_of_the_replaced_atom_Å": {"As": [2.63, 2.63, 2.64, 2.64]}, "by_charge": {"0": {"no_atom_moved_in_this_functional": true, "nearest_atoms_Å": {"As": [2.72, 2.72, 2.73, 2.73]}, "largest_move_of_a_host_atom_Å": 0.15, "the_cell's_moment_μB": 0, "highest_filled_orbital": {"eV": -0.21, "percent_on_the_guest": 2}, "lowest_empty_orbital": {"eV": 1.94, "percent_on_the_guest": 2}}}}, "DD-RSH-CAM": {"moments_and_shares": "Hirshfeld's and Voronoi's, in our DFT code", "nearest_atoms_of_the_replaced_atom_Å": {"As": [2.63, 2.63, 2.64, 2.64]}, "by_charge": {"0": {"no_atom_moved_in_this_functional": true, "nearest_atoms_Å": {"As": [2.72, 2.72, 2.73, 2.73]}, "largest_move_of_a_host_atom_Å": 0.15, "the_cell's_moment_μB": 0, "highest_filled_orbital": {"eV": -0.2, "percent_on_the_guest": 2}, "lowest_empty_orbital": {"eV": 2.03, "percent_on_the_guest": 2}}}}}, "structure": {"host": {"relaxed_in": "r²SCAN+rVV10", "relaxed_by": "our DFT code", "cell": {"a": 6.082}, "sites": [["In", "4a", 0, 0, 0], ["As", "4c", 0.25, 0.25, 0.25]], "starting_structure": "a measured one from the Crystallography Open Database"}, "defect_in_r²SCAN+rVV10": {"supercell_vectors_Å": [[9.123, 0.0, -9.123], [0.0, 9.123, -9.123], [9.123, 9.123, 0.0]], "the_16_nearest_atoms_from_the_guest_by_charge_Å": {"0": [["As", -1.59, -1.48, 1.63], ["As", 1.63, -1.48, -1.59], ["As", -1.52, 1.68, -1.52], ["As", 1.54, 1.66, 1.54], ["In", -3.06, -2.95, 0.02], ["In", 0.03, -2.95, -3.06], ["In", 3.09, -2.94, 0.02], ["In", 0.01, -2.95, 3.1], ["In", -3.03, 0.14, -3.03], ["In", 3.08, 0.13, -3.04], ["In", 3.06, 0.15, 3.06], ["In", -3.05, 0.13, 3.08], ["In", 0.02, 3.17, -3.03], ["In", -3.03, 3.17, 0.02], ["In", 0.02, 3.16, 3.05], ["In", 3.06, 3.16, 0.02]]}}}, "notes": {"on all the methods": ["Charges from +2 to −2 were calculated, in a supercell of 54 atoms whose images lie 12.9 Å apart. There, at one mean-value k-point, away from Γ, VASP relaxed 20 defect structures with PBEsol, and then, with r²SCAN+rVV10, the best at each charge that the defect held. A relaxation stops, often at its first step in the second functional, once it is predicted to gain under 4 meV more in the first or 8 meV in the second (16 after its first step), and that gain is counted. One that runs out of steps may have up to 50 meV left. The size correction (after Kumagai and Oba) uses a static permittivity of 14.7, from our DFT code's perturbation theory with HSE06. Of the structures in PBEsol, 4 began from random distortions, at a charge of 0. Where PBEsol left other forms near the best there, the lowest few were relaxed in r²SCAN+rVV10 too. That stage found no clearly lower state that is counted.", "At a charge of 0, it has 4 As at 2.72 Å, where In had 4 As at 2.63 Å.", "The 4f electrons of Er are held in the core, so any band edge, level or trapping that they would bring is left out.", "An electron that might trap itself beside it wasn't sought.", "Only the nearest neighbours are listed, so longer bonds may be left out.", "Every value leaves out spin–orbit coupling, which in r²SCAN+rVV10 narrows the host's gap by 0.11 eV (80%).", "The host was relaxed with its symmetry kept. On a coarser k-mesh that both codes took, VASP's gap with the supercell's PAW files differs from our DFT code's in HSE06 by −0.006 eV (−1.5%), and in DD-RSH-CAM by −0.042 eV (−7.8%). The conduction-band bottom is set by our DFT code's gap, so depths below it from VASP's cells would change by as much against VASP's own.", "DD-RSH-CAM's share of exact exchange comes from the electronic permittivity in HSE06, since r²SCAN nearly closes the gap, and wasn't made self-consistent. Fitted to the screening in the random-phase approximation on r²SCAN's bands, its inverse range is 1.17 Å⁻¹.", "Spin–orbit coupling closes the host's gap in r²SCAN, or nearly does, and may invert its bands, so that gap's change may understate how far the edges move.", "The search can still miss a lower structure. In 91 settled defects of a random sample, twelve further random starting structures at each charge that they held lowered the least energy at some Fermi level by over 0.1 eV in 11, in r²SCAN's first supercell. The median of those falls was 0.4 eV (17% of the gap), and the largest 1.9 eV. Counting unstable charges too, 27 of 424 states fell by over 0.1 eV. This record's values include no such further random structures.", "To scale any error here, 0.1 eV is 23% of this crystal's gap in HSE06. The tests and other runs of ours that the methods' notes cite mostly used earlier builds of the programs."], "on r²SCAN+rVV10": ["Aligned by the mean electrostatic potential, HSE06's valence-band top lies 0.16 eV below r²SCAN+rVV10's, and its conduction-band bottom 0.14 eV above r²SCAN+rVV10's, whose gap is 0.13 eV with the supercell's settings. Unless it is said below, a deep level stays put while those edges move, so its depth changes by that edge's shift.", "With r²SCAN+rVV10, VASP also relaxed the states that are stable or nearly so in a larger supercell, of 128 atoms whose images lie 17.2 Å apart, and corrected them likewise. That changed their energies by +0.01 eV at 0. In that cell they and the perfect crystal were last relaxed with four k-points in place of one, which by itself changed their energies by up to 0.01 eV. The results include those changes, while the structures are the first cell's. Any other charge takes the change of the nearest one that was repeated. Counting from the valence-band top, the first cell alone gave no level in the gap.", "The defect is neutral at every Fermi level, with no level in the gap.", "These numbers aren't settled, and are only for information. With the Fermi level at the valence-band top, the formation energy came out at 2.96 eV at a charge of +2.", "The chemical potentials rest on energies at 0 K in r²SCAN+rVV10, by our DFT code, of the elements, the host and any competing phases, each relaxed within its symmetry and searched for lower magnetic states in small cells. Those phases were picked from lists of known and predicted crystals by earlier calculations and learned potentials' estimates, so one may have been missed. Unmeasured cells that seem to be only the host with a little of the guest weren't counted.", "The formation energy depends only on the difference between the two chemical potentials, and other pairs may give the same.", "In our DFT code's runs too the 4f electrons of Er were held in the core, which can put a potential that is counted from the metal some tenths of an eV off."], "on HSE06": ["Our DFT code then relaxed the perfect cell and two of the defect's structures in HSE06, on the same lattice but without dispersion forces. The perfect cell's atoms hardly moved. The valence-band top is the perfect cell's highest level, moved by HSE06's step from its k-point to the true top, and the gap of 0.4 eV is HSE06's by our DFT code.", "At each structure's end our DFT code searched for a lower electronic state, with the net spin free. The atoms were held in that search, so it can miss a state that is lower only once they have moved. For the states that count it found none more than 0.03 eV lower.", "With r²SCAN+rVV10, VASP also relaxed the states that are stable or nearly so in a larger supercell, of 128 atoms whose images lie 17.2 Å apart, and corrected them likewise. That changed their energies by +0.01 eV at 0. In that cell they and the perfect crystal were last relaxed with four k-points in place of one, which by itself changed their energies by up to 0.01 eV. HSE06 wasn't run in that cell, and its energies at those charges are given the same changes. Any other charge takes the change of the nearest one that was repeated.", "The defect is neutral at every Fermi level, with no level found in the gap. No positive state was found to be stable in the gap. No negative state was found to be stable in the gap.", "Counting from the valence-band top, the study from r²SCAN+rVV10's energies, in the same gap, has no level in the gap.", "The defect's own relaxation in HSE06 gained 0.05 eV at +2 and 0.00 eV at 0."], "on DD-RSH-CAM": ["Our DFT code then relaxed the perfect cell and two of the defect's structures in DD-RSH-CAM, on the same lattice but without dispersion forces. The perfect cell's atoms hardly moved. The valence-band top is the perfect cell's highest level, moved by DD-RSH-CAM's step from its k-point to the true top, and the gap of 0.5 eV is DD-RSH-CAM's by our DFT code. DD-RSH-CAM's share of exact exchange falls from 100% at short range to 8% at long range, which is the inverse of the crystal's electronic permittivity, and is half way between at 0.4 Å.", "At each structure's end our DFT code searched for a lower electronic state, with the net spin free. The atoms were held in that search, so it can miss a state that is lower only once they have moved. For the states that count it found none more than 0.03 eV lower.", "With r²SCAN+rVV10, VASP also relaxed the states that are stable or nearly so in a larger supercell, of 128 atoms whose images lie 17.2 Å apart, and corrected them likewise. That changed their energies by +0.01 eV at 0. In that cell they and the perfect crystal were last relaxed with four k-points in place of one, which by itself changed their energies by up to 0.01 eV. DD-RSH-CAM wasn't run in that cell, and its energies at those charges are given the same changes. Any other charge takes the change of the nearest one that was repeated.", "The defect is neutral at every Fermi level, with no level found in the gap. No positive state was found to be stable in the gap. No negative state was found to be stable in the gap.", "Counting from the valence-band top, the study from r²SCAN+rVV10's energies, in HSE06's gap of 0.4 eV, has no level in the gap.", "The defect's own relaxation in DD-RSH-CAM gained 0.02 eV at +2 and 0.00 eV at 0."]}, "run_times": ["HSE06 single point, with a search for lower states, in our DFT code (54 atoms): 16 s on one H200.", "HSE06 relaxation, with a search for lower states, in our DFT code, 3 runs (54 atoms): 11 to 16 s each on one H200.", "HSE06 band edges of the host in our DFT code (2 atoms): 6 s on 16 vCPUs (AMD EPYC).", "DD-RSH-CAM single point, with a search for lower states, in our DFT code (54 atoms): 28 s on one H200.", "DD-RSH-CAM relaxation, with a search for lower states, in our DFT code, 3 runs (54 atoms): 12 to 27 s each on one H200.", "DD-RSH-CAM band edges of the host in our DFT code (2 atoms): 7 s on 16 vCPUs (AMD EPYC).", "HSE06 single point of a reference in our DFT code, 2 runs (1 to 2 atoms): 21 to 26 s each on 8 vCPUs (AMD EPYC).", "r²SCAN+rVV10 single point, with a search for lower states, in our DFT code, 2 runs (54 atoms): 164 to 179 s each on 8 vCPUs (Intel Xeon).", "r²SCAN+rVV10 single point of a reference in our DFT code, 2 runs (1 to 2 atoms): 5 s each on 8 vCPUs (AMD EPYC)."]}